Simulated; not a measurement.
{"formula": "C6H4Ag2N8", "space_group": "Pna2_1", "property": "point defect", "of": {"defect": "P on N's site", "site": ["N", "4a", 0.1491, 0.2803, 0.4725]}, "method": {"name": "r²SCAN+rVV10 supercell at one k-point, searched from several starting structures in PBEsol, corrected for its size, and set against HSE06's band edges", "program": "VASP 6.6.1, with our DFT code for the band edges and the permittivity, and pydefect 0.10.1 for the correction", "known_error": "This sort of defect wasn't checked systematically, but donors' levels deeper than 0.1 eV were 0.4 eV from measured ones on average, and anion vacancies' 0.6 eV, and localised holes were up to 0.8 eV too deep; formation energies were 0.5 eV off for Schottky and Frenkel pairs, nearly all in halides, and a like calculation of neutral oxygen vacancies was 0.8 eV off."}, "notes": ["An electron that might trap itself beside it wasn't sought. Only the nearest neighbours are listed, so longer bonds may be left out. HSE06 often makes so wide a gap too narrow, by a few tenths of an eV or, in the widest, by over 2 eV, so levels may lie further from one edge or both than is given, and one just inside the true gap may be missed. The edges' error also passes into the formation energies of charged states, and of those with a shallow or localised carrier.", "The remaining notes are on the crystal's structure and ground state.", "r²SCAN makes azides too stable beside N₂. So an azide can seem stable though the real one would release energy by giving off N₂.", "The gap in r²SCAN+rVV10 is typically 20 to 30% too narrow, by our tests."], "caution": "Some of these results are doubtful; see the notes after them.", "values": {"host_band_gap_eV": 2.84, "stable_charges": [1, 0], "transition_levels": [{"charges": "+1/0", "above_valence_band_eV": 0.77, "below_conduction_band_eV": 2.07, "kind": "hole localised at the defect"}], "formation_energy_with_fermi_level_at_valence_band_top_eV": {"+2": 0.45, "+1": 0.39, "0": 1.16}, "formation_energy_with_fermi_level_in_mid_gap_eV": 1.16, "growth_for_these_energies": {"chemical_potentials_from_elements_at_0_K_eV": {"P": -1.51, "N": 0.0}, "in_equilibrium_with": ["the phases into which the crystal would decompose, in its place", "elemental C", "solid C₃H₆N₆", "solid PN₂H from the Materials Project"]}, "unpaired_electrons": {"+1": 1, "0": 0}}, "structure": {"cell": {"a": 12.65, "b": 3.493, "c": 19.871}, "sites": [["Ag", "4a", 0.1447, 0.1579, 0], ["Ag", "4a", 0.15, 0.7929, 0.3896], ["C", "4a", 0.1386, 0.6438, 0.6753], ["C", "4a", 0.1427, 0.3927, 0.7907], ["C", "4a", 0.1543, 0.9729, 0.1542], ["C", "4a", 0.1883, 0.7113, 0.6145], ["C", "4a", 0.1969, 0.9052, 0.2173], ["C", "4a", 0.1964, 0.4846, 0.7281], ["N", "4a", 0.0079, 0.6694, 0.0359], ["N", "4a", 0.0194, 0.2742, 0.8595], ["N", "4a", 0.0374, 0.3787, 0.7966], ["N", "4a", 0.0693, 0.305, 0.5036], ["N", "4a", 0.1101, 0.2265, 0.8917], ["N", "4a", 0.1491, 0.2803, 0.4725], ["N", "4a", 0.1889, 0.2986, 0.8491], ["N", "4a", 0.2103, 0.1219, 0.1032], ["H", "4a", 0.0558, 0.7122, 0.6817], ["H", "4a", 0.0734, 0.8957, 0.1426], ["H", "4a", 0.1461, 0.8384, 0.573], ["H", "4a", 0.1472, 0.7795, 0.2559]], "relaxed_in": "r²SCAN+rVV10", "starting_structure": "a measured one from the Crystallography Open Database"}, "ground_state": {"method": "r²SCAN+rVV10", "program": "our DFT code", "energy_above_hull_meV_per_atom": 359, "magnetic_order": "none"}, "notes_on_the_results": {"notes": ["Charges from +2 to −2 were calculated, in a supercell of 240 atoms whose images lie 10.5 Å apart. There, at one mean-value k-point, away from Γ, VASP relaxed 15 defect structures with PBEsol, and then, with r²SCAN+rVV10, the best at each charge that the defect held. A relaxation stops, often at its first step in the second functional, once it is predicted to gain under 4 meV more in the first or 8 meV in the second, and that gain is counted. One that runs out of steps may have up to 50 meV left. The size correction (after Kumagai and Oba) uses a static permittivity taken as 4.9 to 6.0 by axis. In our DFT code's perturbation theory with r²SCAN a polar vibration is too near zero in frequency to fix the permittivity, and that vibration is taken as real and very soft. Of three sites it is on the one that is lowest at a charge of 0, by 0.81 and 1.13 eV in PBEsol. Its other charges were started only there, and on another site its levels may differ. Of the eight sites that N has, only three were calculated.", "Aligned by the mean electrostatic potential, HSE06's valence-band top lies 0.52 eV below r²SCAN+rVV10's, and its conduction-band bottom 0.43 eV above r²SCAN+rVV10's, whose gap is 1.89 eV with the supercell's settings. Unless it is said below, a deep level stays put while those edges move, so its depth changes by that edge's shift.", "At the level (+1/0) the hole is localised on and around one Ag (one with 4 N and 1 P neighbours). Its energy is taken from the orbital that it empties, in the distorted cell with that orbital filled, since r²SCAN would spread it out, and moves with the valence-band top from r²SCAN to HSE06. In our tests holes that spread this far over their neighbours came out 0.2 to 0.3 eV too deep in a cell of the usual size.", "At a charge of 0, it has 1 N at 1.62 Å, where N had 1 N at 1.19 Å, and lies 0.5 Å off the site. At a charge of +1 the defect has the localised hole. 33% of its orbital is on one Ag, with 19% in all on two N, 12% on one P and 8% on another Ag, up to 4.8 Å away. The first Ag's 4 bonds to N, of 2.30 to 2.54 Å, change by between −0.16 and +0.05 Å, and its bond to P, of 2.60 Å, shortens by 0.06 Å.", "By these energies the crystal can't form from H₂ and N₂ at 1000 K and 1 bar (−0.71 eV for H and −1.03 eV for N), so, of the growths that its competing phases allow, the one that needs the least of those gases is taken, whether or not it is the best. These energies put the crystal 350 meV per atom above its competing phases of other formulas, so it is taken as level with them, which narrows the chemical potentials' range or fixes them.", "The following capture's numbers are only for information, and aren't settled, since the carrier is loosely trapped, and in GaN such a one's emission came out 0.8 eV too low. At a charge of +1 the defect can capture an electron from the conduction-band bottom, which frees 2.07 eV. The atoms then move, by 4.7 amu^½ Å in mass-weighted distance, and give 0.40 eV to phonons, so the emission peaks at 1.68 eV. Of that relaxation, 0.15 eV is the correction for the cell's size, mostly for the ions' polarisation beyond it. The motion and its forces are only those within the cell. By the forces that set off that motion, the phonons' mean energy is 59 meV, and so the Huang–Rhys factor is 6.7. That makes the band 0.36 eV wide at half its height in the cold, and 0.40 eV at 300 K. The two states' parabolas cross 1.8 eV up, which is the classical barrier to capture without light. Any error in HSE06's gap passes into these energies.", "By this method a hole also traps itself in the perfect crystal, by 0.60 eV, so no more than the rest of its depth binds it to the defect.", "No growth is in equilibrium with so unstable a crystal. Its own atoms' chemical potentials are on average 0.35 eV higher than those that are used, and one element's may be many times that, which would shift the formation energies, but not the levels. The supercell's shape and volume were held, and the strain around this P reaches its images, so the formation energies may be too high or too low.", "The remaining notes are on the crystal's structure and ground state.", "Its volume ends 5% smaller than in the measured structure from which it began."]}, "run_times": {"this_property": ["Our DFT code, r²SCAN single point, 2 runs (80 atoms): 19 s (12 k-points) and 85 s (54 k-points) on 16 vCPUs (Intel Xeon).", "Our DFT code, r²SCAN single point with band energies, 3 runs (80 atoms): from 30 s (12 k-points, bands at 8 k-points) to 48 s (24 k-points, bands at 4 k-points) on 16 vCPUs (Intel Xeon), summing to 2.0 min.", "Our DFT code, HSE06 single point with band energies (80 atoms, 10 k-points, bands at 2 k-points): 6.5 min on 32 vCPUs (Intel Xeon).", "Our DFT code, r²SCAN DFPT Γ-point phonons, permittivity and Born charges with their ground state (80 atoms, 20 k-points, further k-points of its own for the field's response): 26 min on 16 vCPUs (Intel Xeon).", "pydefect, finite-size charge corrections, 27 runs: 3 to 51 s each on 4 vCPUs, summing to 7.8 min.", "Its runs, timed or not, include those on the perfect crystal, and any on an element, but not those behind its hull of competing phases."]}}